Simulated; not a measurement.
{"formula": "Ba2Pd5P", "space_group": "I4mm", "property": "optical response and colour of a metal", "method": {"name": "r²SCAN", "program": "dft", "known_error": "In our tests on 21 metals, its reflectance near 633 nm missed the measured one by 4 percentage points in the median, but by 19 to 28 in copper, TiN and AuAl₂, and in an earlier test by 38 in VN."}, "notes": ["The spectrum is that of independent particles, without local fields or spin–orbit coupling. The free electrons' damping isn't calculated, but taken as 0.1 eV. The transitions between bands are smeared by 0.1 eV, and their lifetimes, which would smooth peaks and dips, are left out.", "A reflectance is a flat surface's at normal incidence, and the colour is that of its mirror reflection in daylight. They and ε are means over polarisations. The film is free-standing and has that mean ε, and the sunlight is AM1.5G. The sphere is far smaller than the wavelength, and a value for a range is a mean over photon energy. The dip is the lowest clear local minimum from 390 to 750 nm, and its place is only rough.", "The lowest plasmon is taken as the first energy at which ε₁ rises through zero with an ε₂ under 2, or under 5 if that zero is sharp."], "values": {"unscreened_plasma_energy_of_free_electrons_eV": 2.9, "least_unscreened_plasma_energy_over_polarisations_eV": 1.0, "polarisation_of_plasmon_and_onset": "across c", "lowest_plasmon_eV": null, "interband_onset_eV": null, "reflectance_percent": {"450 nm": 39, "550 nm": 45, "633 nm": 46, "650 nm": 47}, "permittivity_at_633_nm": {"ε1": 2.9, "ε2": 17}, "dip_in_reflectance": {"wavelength_nm": 410, "reflectance_percent": 36}, "interband_ε2": {"0.5 eV": 15, "0.75 eV": 16, "1 eV": 9.9, "1.25 eV": 10, "1.5 eV": 14, "2 eV": 15, "3 eV": 9.5, "5 eV": 5.9}, "colour_CIELAB": {"L*": 73, "a*": -1, "b*": 6, "C*": 6}, "sunlight_absorbed_by_an_opaque_piece_percent": 55, "daylight_through_a_10_nm_film_percent": 33, "width_of_hyperbolic_range_eV": 0.13, "absorption_of_a_small_sphere_in_water_um2_per_um3": {"400 to 700 nm": 16, "700 to 1350 nm": 6.7}, "mean_interband_ε2_from_800_to_2500_nm": 13}, "structure": {"cell": {"a": 5.919, "c": 10.273}, "sites": [["Ba", "4b", 0, 0.5, 0], ["Pd", "2a", 0, 0, 0.0629], ["Pd", "8c", 0.2368, 0.2368, 0.2515], ["P", "2a", 0, 0, 0.8278]], "relaxed_in": "r²SCAN", "starting_structure": "a calculated one from the Open Quantum Materials Database"}, "ground_state": {"method": "r²SCAN", "program": "dft", "energy_above_hull_meV_per_atom": 59, "magnetic_order": "none"}, "notes_on_the_results": {"notes": ["The free electrons' plasma energy is 2.90 eV (3.5 across c and 1.0 along c). The plasmon is given for light polarised across c, where the crystal conducts best. That polarisation's ε₁ first rises through zero at 1.16 eV, but with an ε₂ of 7.7 that is too damped to count as a plasmon. That polarisation has no plasmon up to 24 eV.", "Up to 8 eV, the mean ε₂ of the transitions between bands has local peaks of 17 at 0.6 eV and 18 at 1.8 eV. For light polarised across c, the ε₂ of the transitions between bands is already over 1 at 0.3 eV, the lowest energy that is looked at, so no onset is given.", "At 633 nm, by axis, ε is 5.9 + 12i across c and −3.2 + 27i along c. Depending on the polarisation, it reflects 40% across c and 60% along c, a contrast of 21 points by the unrounded values.", "Between 0.5 and 5 eV, a small sphere of it in water absorbs with its most prominent peak at 1.13 eV, where its cross-section for each volume is 9.8 μm² per μm³ and ε is −1.6 + 8.1i for the polarisation that absorbs most. By 5 eV that cross-section has risen further, to 79. The sphere's plasmon needs ε₁ near −3.5 and a small ε₂.", "From 0.3 eV, the lowest energy that is looked at, to 0.43 eV the crystal is hyperbolic: ε₁ is negative for one polarisation and positive for another, and in both larger in size than ε₂. The loss matters least at 0.30 eV, where ε is −90 + 55i across c and 12 + 4.3i along c. Its upper end is set by the negative ε₁, and just beyond it ε is −32 + 32i across c."]}, "run_times": {"this_property": ["r²SCAN single point with independent-particle optics (8 atoms, 432 k-points, 144 bands, k·p interpolation between the k-points): 1.8 min on 4 vCPUs (AMD EPYC)."]}}